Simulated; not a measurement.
{"formula": "Ni2CoSe4", "space_group": "C2/m", "property": "phonon-limited electrical resistivity", "method": {"name": "An attempt at harmonic phonons and their coupling to the electrons by linear response in r²SCAN, without spin–orbit coupling, and then at the Boltzmann equation, whose result our own script scales to the converged plasma energy", "program": "dft", "known_error": "In our tests it gave 0.35 to 1.6 times the measured resistivities of 37 compounds, and typically 0.85 times."}, "notes": ["Spin fluctuations are left out, and if they are strong here they would add to the resistivity.", "The remaining notes are on the crystal's structure and ground state.", "Without a U, r²SCAN can turn an insulating sulfide or selenide with moments into a metal, as r²SCAN did GaV₄S₈ in our tests, though most such metals had no gap in HSE06 either.", "r²SCAN can give a metal moments that are too large, or that the real one lacks, and can choose the wrong order."], "caution": "Some of these results are doubtful; see the notes after them.", "structure": {"cell": {"a": 11.957, "b": 3.628, "c": 6.164, "beta": 119.15}, "sites": [["Ni", "4i", 0.2649, 0, 0.285], ["Co", "2a", 0, 0, 0], ["Se", "4i", 0.117, 0, 0.4489], ["Se", "4i", 0.3681, 0, 0.0246]], "relaxed_in": "r²SCAN", "starting_structure": "a calculated one from the Materials Cloud three-dimensional crystals database, as copied in the data set Massive Atomic Diversity"}, "values": {"resistivity_300K_microohm_cm": null}, "ground_state": {"method": "r²SCAN", "program": "dft", "energy_above_hull_meV_per_atom": 69, "magnetic_order": "antiferromagnetic"}, "notes_on_the_results": {"notes": ["No value is given. The ground state has moments, which a run in PBEsol didn't keep, and this calculation is of the crystal without them.", "The run's numbers follow all the same. They may be far off.", "The DFT code relaxed the crystal again in r²SCAN, where its volume is 2.3% smaller. Linear response gave its harmonic phonons and their coupling to the electrons, on a mesh that stands for a supercell 13 Å wide. The electrons' smearing of 0.4 eV, with which the phonons were calculated, can hide a weak charge-density wave. For the sums over the Fermi surface, the phonons and their coupling were interpolated onto a much denser mesh.", "By the Boltzmann equation, phonons give a perfect crystal 39.8 μΩ cm at 300 K, as the inverse of its mean conductivity. Its principal values are 31.5 at 29° to a, 38.4 along b and 56.5 at 58° to c.", "Carriers, in r²SCAN: a plasma energy of 3.55 eV, 0.62 states per eV per atom at the Fermi level, and a root mean square speed of 0.36 × 10⁶ m/s. The plasma energy is a root mean square over directions. Its principal values are 3.04 at 55° to c, 3.61 along b and 3.96 at 26° to a.", "Scattering: λ = 0.43, and λ_tr = 0.46 with each collision counted by how much it turns the current. Half of λ_tr comes from phonons under 15.7 meV. The lifetime, by Drude's formula, is 9.74 fs.", "In μΩ cm, the resistivity is 1207 λ_tr over the square of the plasma energy in eV, times 0.96 for how fully 300 K excites the phonons, and times 0.94 for the rest: the current favours the states that scatter least, and the bands change within kT of the Fermi level. With only the temperature and the phonons' excitation changed, as in Ziman's formula, it rises by 0.360% per K at 300 K, and falls to 6.44 μΩ cm at 77 K, where that formula errs high. Half of the resistivity at 77 K comes from phonons under 12.5 meV.", "The mean free path, weighted by the current, is 4.26 nm. A square wire 8 nm wide along a, the best of three directions at right angles, would have 52.8 μΩ cm, if its walls scatter every electron diffusely. Wires in other directions may differ: in our two tests on cubic metals, they gave up to 7% more in NiAl, and about twice as much in ReO₃.", "By Drude's formula, the resistivity is scaled from the plasma energy on the Fermi surface's mesh to the converged one. The mean free path isn't scaled, and its change with the mesh isn't given. With an eighth of the points on the mesh for the Fermi surface, the resistivity comes out 2% lower, and changes by up to 2% along single directions, and the wire's differs by 1%. The full mesh's density of states is within 3% of the converged one. The phonons' own mesh wasn't refined. At q = (0, 0, 0.5), q = (0.5, 0.5, 0) and q = (1, 0, −0.5) in the reciprocal axes of the cell that is given, where a distortion would double the primitive cell, the phonons are merely interpolated, so an instability there could be missed.", "The remaining notes are on the crystal's structure and ground state.", "The crystal lies 69 meV per atom above another structure of this formula, one built by analogy with a form of Ni₂CoS₄, in space group Imma.", "In its magnetic order, a distortion strains the crystal by up to 0.4%, which is averaged out in the structure that is given."]}, "run_times": {"this_property": ["r²SCAN single point (7 atoms, 96 k-points): 8 s on 4 vCPUs (AMD EPYC).", "r²SCAN single point (7 atoms, 784 k-points): 11 s on 16 vCPUs (AMD EPYC).", "r²SCAN relaxation (7 atoms, 320 k-points, 6 steps): 12 s on 16 vCPUs (AMD EPYC).", "r²SCAN DFPT electron–phonon coupling with its ground state, Boltzmann resistivity and Eliashberg equations (7 atoms, 432 k-points, 16-point q-mesh, 8,192-point fine k- and q-mesh): 55 min on 60 vCPUs (Intel Xeon).", "Together these used 56 vCPU-hours."]}}